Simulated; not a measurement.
{"formula": "RbRu(SO4)2", "space_group": "C2/m", "property": "Bader charges", "method": {"name": "r²SCAN, with Bader's analysis of the density", "program": "our DFT code", "known_error": "In our tests on over 100 crystals, our DFT code's and VASP's mean charges of an element differed by 0.01 e in the median, and by about 0.3 e at most, in perchlorates, where our DFT code's match a calculation with all the electrons."}, "notes": ["Sites are numbered by element in the order of the structure's list, and are given only where an element's atoms differ by 0.05 e or more.", "A Bader charge is not an oxidation state: in a salt it's usually smaller, and in an alloy it also counts how the atoms share the space.", "Our own script averages the atoms' charges, and gives any maximum of the density on a bond between two like atoms of a non-metal or metalloid to those atoms.", "The remaining notes are on the crystal's structure and ground state.", "r²SCAN can choose the wrong magnetic order, or give one to a crystal that really has none."], "caution": "The crystal's structure or ground state is in some doubt; see the notes after the results.", "structure": {"cell": {"a": 8.136, "b": 5.196, "c": 8.212, "beta": 95.64}, "sites": [["Rb", "2a", 0, 0, 0], ["Ru", "2c", 0, 0, 0.5], ["S", "4i", 0.3786, 0, 0.6893], ["O", "4i", 0.2538, 0, 0.5475], ["O", "4i", 0.317, 0, 0.8487], ["O", "8j", 0.0106, 0.2686, 0.3216]], "relaxed_in": "r²SCAN", "starting_structure": "a calculated one, made by putting other elements into a structure from the Materials Project or the Crystallography Open Database and relaxing it with the learned potential PET-OMat"}, "values": {"mean_charges_e": {"Rb": 0.92, "Ru": 1.73, "S": 4.06, "O": -1.35}, "charges_of_unlike_sites_e": {"O1": -1.35, "O2": -1.41, "O3": -1.31}, "mean_basin_volumes_Å3": {"Rb": 26.3, "Ru": 11.9, "S": 3.6, "O": 15.0}}, "ground_state": {"method": "r²SCAN", "program": "our DFT code", "energy_above_hull_meV_per_atom": 0, "magnetic_order": "antiferromagnetic"}, "notes_on_the_results": {"notes": ["The basins leave out 4% of the cell, where the density is under 0.001 electrons per bohr³.", "The remaining notes are on the crystal's structure and ground state.", "Without a U, the gap in r²SCAN of a compound with moments on an open d shell can be several times too narrow.", "The ground state leaves out spin–orbit coupling, which is strong on Ru, and can change or remove the moments, and with them the order and any gap."]}, "run_times": {"this_property": ["Our DFT code, r²SCAN single point with Bader charges (24 atoms, 128 k-points, spin-polarised): 86 s on 16 vCPUs (Intel Xeon)."]}}